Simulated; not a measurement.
{"formula": "ZnGeAs2", "space_group": "I-42d", "property": "relaxed structure and ground state", "method": {"name": "r²SCAN+rVV10", "program": "dft", "in_general": "The crystal is relaxed with density functional theory in a plane-wave PAW code, using r²SCAN+rVV10, with spin. That is r²SCAN, a meta-GGA functional, with the nonlocal rVV10 term for dispersion forces. DFT starts from a learned potential's guess (PET-MAD or PET-OMat) where that lies near the starting structure, and from the starting structure too where the guess goes far. A few collinear magnetic orders are tried wherever a moment survives, and the relaxation keeps the starting symmetry unless such an order lowers it. All this is at 0 K, for perfectly ordered crystals, without zero-point energy, spin–orbit coupling or a Hubbard U."}, "structure": {"cell": {"a": 5.651, "c": 11.155}, "sites": [["Zn", "4a", 0, 0, 0], ["Ge", "4b", 0, 0, 0.5], ["As", "8d", 0.2507, 0.25, 0.125]], "relaxed_in": "r²SCAN+rVV10", "starting_structure": "a measured one from the Crystallography Open Database", "before_relaxation": {"space_group": "I-42d", "cell": {"a": 5.67, "c": 11.15}, "sites": [["Zn", "4a", 0, 0, 0], ["Ge", "4b", 0, 0, 0.5], ["As", "8d", 0.264, 0.25, 0.125]]}}, "values": {"volume_Å3_per_atom": 22.26, "density_g_per_cm3": 5.37, "formation_energy_eV_per_atom": -0.215, "cohesive_energy_eV_per_atom": 3.18, "band_gap_eV": 0.67, "least_direct_gap_eV": 0.67, "magnetic_order": "none"}, "measured": ["Measured at an unlisted temperature: a = 5.670 Å and c = 11.150 Å (Pfister, Acta Crystallographica 11, 221, 1958; COD 2310650). The relaxed volume is 0.6% smaller. In the measured cell, the relaxed fractional coordinates put every atom within 0.08 Å of its measured place."], "notes_on_the_results": {"notes": ["Relaxed ZnGeAs₂: space group I-42d, 8 atoms in the primitive cell, 22.26 Å³ per atom, 5.37 g/cm³", "Neighbours: Zn has 4 As at 2.44 Å [ZnAs₄ tetrahedron]. Ge has 4 As at 2.43 Å [GeAs₄ tetrahedron]. As has 2 Ge at 2.43 Å and 2 Zn at 2.44 Å. The shortest Zn–Zn distance is 3.97 Å, Zn–Ge 3.97 Å and Ge–Ge 3.97 Å.", "Formation energy: −0.215 eV per atom, from hcp Zn (space group P6_3/mmc), Ge (space group Fd-3m) and grey As (space group R-3m).", "Magnetism: no moments survive from a start with parallel spins.", "Band gap (r²SCAN+rVV10): 0.67 eV, direct, at Γ."]}, "run_times": {"this_calculation": ["r²SCAN+rVV10 single point, 3 runs (8 atoms): from 22 s (256 k-points) to 79 s (75 k-points, spin-polarised) on 4 vCPUs (Intel Xeon), summing to 2.2 min.", "r²SCAN+rVV10 relaxation (8 atoms, 5×5×5 k-mesh, 4 steps): 60 s on 4 vCPUs (Intel Xeon).", "r²SCAN+rVV10 single point with band energies, 2 runs (8 atoms, 147 k-points): 38 s (bands at 13 k-points) and 59 s (bands at 70 k-points) on 4 vCPUs (Intel Xeon).", "Together these used 19 vCPU-minutes."]}}